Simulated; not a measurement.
{"formula": "Ca2Pd3Ge4Si", "space_group": "P-4m2", "property": "orbital make-up of the electronic states", "method": {"name": "r²SCAN, with Löwdin's projections of the states", "program": "our DFT code", "known_error": "In our tests on 61 crystals, our DFT code and VASP agreed within 0.05 eV on a centre and 1 point on a share nine times in ten, but another choice of orbitals often changes a share by 10 to 60% of itself, and typically moves a centre by 0.1 eV, or by 0.3 for an early metal's d and 0.7 for a metal's p."}, "notes": ["Our DFT code projects the states on free atoms' orbitals, made orthogonal by Löwdin's method, and our own script averages over energy, so counts and shares are approximate.", "A shell's centre is the mean energy of the middle 80% of its filled states, over all its element's atoms, and its marks are the means around their 10% and 90% points. Its count includes its share of the bonds, so a formally empty shell has one too.", "Energies are from the Fermi level, and states are counted down to −12 eV, or −17 for Ge 4s, Ge 4p and Si 3p. A shell may have gaps between its marks, so its centre is a mean and needn't be a level. Weight in a distant band can pull a mark far out, and the centre too.", "Densities of states are of both spins, and are converged to about 5%, except beside narrow peaks and in dips. Those at the Fermi level are averaged over about 0.1 eV, so beside a steep edge they take in its tail.", "The rest of the states lies in shells that aren't named, such as most elements' outer s, or in no orbital, as between the atoms. Most metals' empty p shells aren't projected on, so their neighbours' counts and shares take in part of that weight.", "The empty d shell of Ca is projected on for the shares, and not for the counts.", "The d shell of Ca is wide enough to take in part of the neighbours' states, so its weight at the Fermi level can be too high."], "values": {"filled_shells": {"Pd 4d": {"electrons_per_atom": 9.3, "centre_eV": -3.63, "lower_mark_eV": -5.2, "upper_mark_eV": -1.9}, "Ge 4s": {"electrons_per_atom": 1.5, "centre_eV": -8.76, "lower_mark_eV": -11.3, "upper_mark_eV": -2.3}, "Ge 4p": {"electrons_per_atom": 3.0, "centre_eV": -3.43, "lower_mark_eV": -7.2, "upper_mark_eV": -0.6}, "Si 3p": {"electrons_per_atom": 2.8, "centre_eV": -4.38, "lower_mark_eV": -9.6, "upper_mark_eV": -1.2}}, "states_at_the_fermi_level_per_eV_per_atom": 0.36, "mean_states_per_eV_per_atom_in_ranges_from_the_fermi_level": {"−1.5 to 0 eV": 0.44, "−0.3 to 0 eV": 0.4, "0 to 0.3 eV": 0.3, "0 to 1.5 eV": 0.28}, "shares_at_the_fermi_level_percent": {"Ge 4p": 47, "Pd 4d": 19, "Ca 3d": 15, "Ge 4s": 6, "Si 3p": 4, "the rest": 10}, "states_at_the_fermi_level_per_eV_per_atom_of_its_element": {"Ca 3d": 0.27, "Pd 4d": 0.23, "Ge 4s": 0.051, "Ge 4p": 0.42, "Si 3p": 0.14}}, "structure": {"cell": {"a": 4.076, "c": 11.147}, "sites": [["Ca", "2g", 0, 0.5, 0.2497], ["Pd", "1a", 0, 0, 0], ["Pd", "2g", 0, 0.5, 0.6393], ["Ge", "1c", 0.5, 0.5, 0.5], ["Ge", "1d", 0, 0, 0.5], ["Ge", "2g", 0, 0.5, 0.8596], ["Si", "1b", 0.5, 0.5, 0]], "relaxed_in": "r²SCAN", "starting_structure": "a calculated one from the Alexandria database"}, "ground_state": {"method": "r²SCAN", "program": "our DFT code", "energy_above_hull_meV_per_atom": 87, "magnetic_order": "none"}, "notes_on_the_results": {"notes": ["Within 1.5 eV of the Fermi level the density of states, per eV and atom and averaged over about 0.1 eV, is highest (0.49) at −1.10 eV. Within 1.5 eV of the Fermi level it is lowest (0.22) at +0.40 eV."]}, "run_times": {"this_property": ["Our DFT code, r²SCAN single point with density of states, 2 runs (10 atoms, 324 k-points, 1,536-point k-mesh for the density of states): 26 to 28 s each on 16 vCPUs (AMD EPYC).", "Of these, the runs added for the analysis of the shells (methods run: r²SCAN) used 7.5 vCPU-minutes.", "Of these, the runs added for the analysis of the Fermi level (methods run: r²SCAN) used 6.9 vCPU-minutes.", "A calculation may also rest on runs that weren't added for it."]}}